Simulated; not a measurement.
{"formula": "Y2AuZn2", "space_group": "C2/m", "property": "optical response and colour of a metal", "method": {"name": "r²SCAN", "program": "dft", "known_error": "In our tests on 21 metals, its reflectance near 633 nm missed the measured one by 4 percentage points in the median, but by 19 to 28 in copper, TiN and AuAl₂, and in an earlier test by 38 in VN."}, "notes": ["The spectrum is that of independent particles, without local fields or spin–orbit coupling. The free electrons' damping isn't calculated, but taken as 0.1 eV. The transitions between bands are smeared by 0.1 eV, and their lifetimes, which would smooth peaks and dips, are left out.", "A reflectance is a flat surface's at normal incidence, and the colour is that of its mirror reflection in daylight. They and ε are means over polarisations. The film is free-standing and has that mean ε, and the sunlight is AM1.5G. The sphere is far smaller than the wavelength, and a value for a range is a mean over photon energy.", "r²SCAN puts the filled d bands of Au too high, so any transitions from them begin too low, in a true metal by some tenths of an eV.", "The lowest plasmon is taken as the first energy at which ε₁ rises through zero with an ε₂ under 2, or under 5 if that zero is sharp. The strongest peak of energy loss can lie far higher. Over 8 eV ε₁ often grazes zero, so the plasmon can be many eV wide, and another zero could have counted. Its energy hasn't been tested against measurement."], "structure": {"cell": {"a": 10.292, "b": 4.45, "c": 10.539, "beta": 115.43}, "sites": [["Y", "4i", 0.0229, 0, 0.3383], ["Y", "4i", 0.1942, 0, 0.1115], ["Au", "4i", 0.2714, 0, 0.6644], ["Zn", "4i", 0.364, 0, 0.4389], ["Zn", "4i", 0.4816, 0, 0.1104]], "relaxed_in": "r²SCAN", "starting_structure": "a calculated one from the Alexandria database"}, "values": {"unscreened_plasma_energy_of_free_electrons_eV": 3.32, "least_unscreened_plasma_energy_over_polarisations_eV": 2.49, "polarisation_of_plasmon_and_onset": "in the direction in which the crystal conducts best", "lowest_plasmon_eV": 12.64, "interband_onset_eV": null, "reflectance_percent": {"450 nm": 44, "550 nm": 55, "633 nm": 62, "650 nm": 64}, "permittivity_at_633_nm": {"ε1": -8.2, "ε2": 9.9}, "interband_ε2": {"0.5 eV": 96, "0.75 eV": 60, "1 eV": 42, "1.25 eV": 29, "1.5 eV": 20, "2 eV": 9.5, "3 eV": 6.4, "5 eV": 6.6}, "plasmonic_quality_−ε1/ε2_at_633_nm": 0.83, "colour_CIELAB": {"L*": 79, "a*": 0, "b*": 11, "C*": 11}, "sunlight_absorbed_by_an_opaque_piece_percent": 36, "daylight_through_a_10_nm_film_percent": 41, "width_of_hyperbolic_range_eV": 0.0, "absorption_of_a_small_sphere_in_water_um2_per_um3": {"400 to 700 nm": 29, "700 to 1350 nm": 5.0}, "mean_interband_ε2_from_800_to_2500_nm": 45}, "ground_state": {"method": "r²SCAN", "program": "dft", "energy_above_hull_meV_per_atom": 83, "magnetic_order": "none"}, "notes_on_the_results": {"notes": ["The free electrons' plasma energy is 3.32 eV (4.0 along b, 3.3 at 23° from c and 2.5 at 49° from a). The plasmon is given for light polarised in the direction in which the crystal conducts best. That polarisation's ε₁ first rises through zero at 2.90 eV, but with an ε₂ of 5.1 that is too damped to count as a plasmon. The lowest zero that is sharp, or has little loss, is the plasmon at 12.64 eV.", "Up to 8 eV, the mean ε₂ of the transitions between bands has a local peak of 7.4 at 5.6 eV. For light polarised in the direction in which the crystal conducts best, the ε₂ of the transitions between bands is already over 1 at 0.3 eV, the lowest energy that is looked at, so no onset is given. A clear window, in which it stays under 1 just above the plasmon, is looked for only where the plasmon lies under 5 eV.", "At 633 nm, by axis, ε is −13 + 12i at 11° from a, −5.6 + 8.7i at 15° from c and −5.6 + 8.6i along b. Depending on the polarisation, the reflectance runs from 57 to 72%, a contrast of 15 points.", "The absorption of a small sphere of it in water has no strong, clear peak between 0.5 and 5 eV. The sphere's plasmon needs ε₁ near −3.5 and a small ε₂.", "From 2.67 eV to 4.81 eV, ε₁ is negative for one polarisation and positive for another, and that is the widest of several such stretches. But to count as hyperbolic it has to be larger in size than ε₂ in both, and no such range is 0.05 eV wide. Within that stretch it comes nearest at 3.32 eV, where ε is −2.3 + 5.8i along a and 1.8 + 6.3i along b."]}, "run_times": {"this_property": ["r²SCAN single point with independent-particle optics (10 atoms, 288 k-points, 144-point k-mesh for the optics, 149 bands, k·p interpolation between the k-points): 43 s on 16 vCPUs (AMD EPYC)."]}}